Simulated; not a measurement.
{"formula": "RbSr4(BO3)3", "space_group": "Ama2", "property": "Seebeck coefficient against doping and temperature", "of": {"carriers": "electrons"}, "method": {"name": "Boltzmann equation at a constant relaxation time, on r²SCAN's bands with spin–orbit coupling", "program": "The DFT code and BoltzTraP2 26.3.1", "known_error": "In our only tests with gaps over 1 eV in r²SCAN, on three oxides and TiCoSb, whose gaps reach 2.2 eV, it fell short of all 14 measured coefficients, typically by a third. Our checks add no k-points between the lines that a note describes, so a value can occasionally be off by several times what they show, above all where many bands cross near an edge, as in a supercell."}, "notes": ["Each mass is that of one parabolic band with as many electrons and the same conductivity or Seebeck coefficient.", "The values without an axis are for grains of all orientations side by side.", "While one sign of carrier conducts, the coefficient depends on how the relaxation time changes with energy, and not on its length. The second set of values has scattering in proportion to the density of states, which in doped crystals missed measurements by more, nearly always falling short, and sometimes had the wrong sign.", "The highest power factor is sought among the dopings of 10¹⁷ to 10²¹ per cm³ that give the coefficient the carriers' own sign, and leave the Fermi level within 0.5 eV of the gap.", "Doping only moves the Fermi level in the static crystal's bands, which is crude at 10²¹ per cm³. Phonon drag and polarons are left out, and whether the crystal can be so doped or so heated isn't calculated.", "The remaining notes are on the crystal's structure and ground state.", "The gap in r²SCAN is typically 20 to 30% too narrow, by our tests."], "values": {"net_doping_per_cm3": [1e+18, 1e+19, 1e+20, 1e+21], "seebeck_coefficient_microvolt_per_K": {"300 K": [-400, -210, -67, null], "600 K": [-491, -295, -122, null], "900 K": [-545, -348, -165, null]}, "seebeck_coefficient_with_scattering_by_density_of_states_microvolt_per_K": {"300 K": [-355, -169, -42, null], "600 K": [-442, -248, -83, null], "900 K": [-492, -296, -115, null]}, "seebeck_coefficient_by_axis_microvolt_per_K": {"a": {"300 K": [null, null, -68, null], "600 K": [-491, -296, -123, null], "900 K": [-545, -349, -166, null]}, "b": {"300 K": [-401, -210, -67, null], "600 K": [-492, -296, -123, null], "900 K": [-547, -350, -168, null]}, "c": {"300 K": [-400, -209, -66, null], "600 K": [-489, -294, -120, null], "900 K": [-541, -344, -160, null]}}, "conductivity_over_relaxation_time_1e18_per_ohm_m_s": {"300 K": [0.057, 0.57, 5.4, null], "600 K": [0.055, 0.55, 5.3, null], "900 K": [0.053, 0.52, 5.0, null]}, "conductivity_over_relaxation_time_by_axis_1e18_per_ohm_m_s": {"a": {"300 K": [null, null, 5.5, null], "600 K": [0.056, 0.56, 5.4, null], "900 K": [0.054, 0.53, 5.1, null]}, "b": {"300 K": [0.063, 0.63, 6.0, null], "600 K": [0.061, 0.61, 5.9, null], "900 K": [0.059, 0.58, 5.6, null]}, "c": {"300 K": [0.051, 0.5, 4.7, null], "600 K": [0.048, 0.48, 4.6, null], "900 K": [0.046, 0.45, 4.3, null]}}, "fermi_level_above_the_conduction_band_bottom_eV": {"300 K": [-0.06, 0.01, 0.15, null], "600 K": [-0.17, -0.04, 0.14, null], "900 K": [-0.3, -0.12, 0.11, null]}, "conductivity_mass_in_electron_masses": {"300 K": [0.49, 0.5, 0.52, null], "600 K": [0.51, 0.51, 0.53, null], "900 K": [0.54, 0.54, 0.56, null]}, "seebeck_mass_in_electron_masses": {"300 K": [0.48, 0.48, 0.49, null], "600 K": [0.49, 0.49, 0.5, null], "900 K": [0.5, 0.5, 0.5, null]}, "highest_power_factor_over_relaxation_time_1e10_W_per_m_K2_s": {"300 K": 2.9, "600 K": 7.9, "900 K": 14}, "doping_at_that_power_factor_per_cm3": {"300 K": 3e+19, "600 K": 8e+19, "900 K": 1e+20}, "seebeck_coefficient_at_that_power_factor_microvolt_per_K": {"300 K": -135, "600 K": -134, "900 K": -141}, "gap_of_these_bands_eV": 5.09}, "structure": {"cell": {"a": 11.034, "b": 12.09, "c": 6.912}, "sites": [["Rb", "4b", 0.25, 0.0832, -0.0013], ["Sr", "4a", 0, 0, 0.4664], ["Sr", "4b", 0.25, 0.353, 0.2449], ["Sr", "8c", 0.0297, 0.2855, 0.6132], ["B", "4a", 0, 0, 0.8976], ["B", "4b", 0.25, 0.1248, 0.4373], ["B", "4b", 0.25, 0.3297, 0.8254], ["O", "4a", 0, 0, 0.0962], ["O", "4b", 0.25, 0.0421, 0.5715], ["O", "4b", 0.25, 0.3505, 0.6303], ["O", "8c", 0.0254, 0.4031, 0.2977], ["O", "8c", 0.1416, 0.1677, 0.3619], ["O", "8c", 0.1416, 0.3143, 0.9259]], "relaxed_in": "r²SCAN", "starting_structure": "a calculated one from the Materials Cloud three-dimensional crystals database, as copied in the data set Massive Atomic Diversity"}, "ground_state": {"method": "r²SCAN", "program": "dft", "energy_above_hull_meV_per_atom": 0, "magnetic_order": "none"}, "notes_on_the_results": {"notes": ["The bands have a gap of 5.09 eV, against a gap of 5.09 eV without spin–orbit coupling.", "Within 0.3 eV of their bottom, the conduction bands have minima at Γ (one valley).", "The sums count the calculated bands' states within 1.2 eV of the band edges, with BoltzTraP2's limit on the Fermi function's argument (fd._FD_XMAX) set to 60. For the second set, our script finds the mean squared velocity at each energy in bins of 0.005 meV, on up to eight randomly shifted k-meshes.", "BoltzTraP2 interpolated the bands from 186 k-points that symmetry leaves distinct, and misses further points near the edges by about 1 meV. The crystal's lattice planes lie up to 11.0 Å apart, so each k-point near a band edge was put on a line of 12 across the zone, at right angles to those planes. As a check, the sums were repeated with lines of half as many, and with a Fourier series that is smoother from one line to the next, each time with other random shifts. That changes the given tables of Seebeck coefficients and conductivities by 4% or less, with a coefficient's size taken as at least 86 μV/K and at most 500. Any that it changes by over 5%, or doesn't give, is null, as is an axis's coefficient wherever its conductivity is. So is any mass or power factor that rests on one, or itself changes by over 10%, or whose best doping isn't settled.", "A Seebeck coefficient is also null where the Fermi level would lie over 0.5 eV beyond the gap, which wasn't calculated."]}, "run_times": {"this_property": ["r²SCAN+SOC single point with band energies, 3 runs (34 atoms, 24 k-points): from 44 s (bands at 14 k-points) to 1.7 min (bands at 59 k-points) on 16 vCPUs (Intel Xeon), summing to 3.9 min.", "r²SCAN+SOC single point with band energies (34 atoms, 24 k-points, bands at 125 k-points): 4.8 min on 16 vCPUs (Intel Xeon).", "BoltzTraP2, band interpolation and Boltzmann transport, 3 runs (34 atoms, 44 bands): from 49 s (121 irreducible k-points) to 63 s (186 irreducible k-points) on 4 vCPUs, summing to 2.9 min.", "BoltzTraP2, band interpolation and search for valleys (34 atoms, 44 bands, 67 irreducible k-points): 2 s on 4 vCPUs (Intel Xeon).", "Together these used 2.5 vCPU-hours."]}}